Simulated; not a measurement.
{"formula": "Co2CrGa", "space_group": "P4/mmm", "property": "relaxed structure and formation energy", "method": {"name": "r²SCAN", "program": "dft", "known_error": "On magnetic metals in our tests, it missed measured formation enthalpies by 0.08 eV per atom and volumes by 2% on average. Its competing phases and elements may have used any of our builds. Put on one zero, their energies agreed within 0.13 meV per atom in nine of ten, but about one magnetic run in fifty ended in another state."}, "notes": ["A learned potential took the relaxation's first steps, and DFT finished it. No distortion of lower symmetry was looked for, except any that an order of spins or orbitals brings, so the crystal may be unstable against one.", "The hull is built from a list of measured and predicted phases of these elements, in the same method. Most of those were relaxed by a learned potential and then loosely by DFT, which in a few left the potential's cell as it was.", "In our tests the cohesive energies of 22 transition metals missed by 0.4 eV per atom on average, and a compound carries its elements' errors in proportion.", "The states at the Fermi level are averaged over about 0.1 eV.", "r²SCAN puts the magnetic metals Cr, Fe and Co too low in energy beside many of their compounds, so one that has been made can seem unstable, most of all where that element is among its competing phases. In our tests, the formation energies of CoSb, Co₂P, Zr₂Co, HfCo₂, FeGe, FeSi and Cr₃Si lay about 0.1 to 0.2 eV per atom above measured ones, but those of Pt's alloys with Cr or Fe (CrPt₃, FePt, FePt₃ and Fe₃Pt) lay about as far below.", "r²SCAN can give a metal moments that are too large, or that the real one lacks, and can choose the wrong order."], "caution": "Some of these results are doubtful; see the notes after them.", "structure": {"cell": {"a": 2.858, "c": 5.632}, "sites": [["Co", "2g", 0, 0, 0.2424], ["Cr", "1c", 0.5, 0.5, 0], ["Ga", "1d", 0.5, 0.5, 0.5]], "relaxed_in": "r²SCAN", "before_relaxation": {"source": "a calculated one from the Alexandria database", "space_group": "P4/mmm", "cell": {"a": 2.604, "c": 6.753}, "sites": [["Co", "2g", 0, 0, 0.241], ["Cr", "1c", 0.5, 0.5, 0], ["Ga", "1d", 0.5, 0.5, 0.5]]}}, "values": {"formation_energy_eV_per_atom": -0.025, "energy_above_hull_meV_per_atom": 69, "cohesive_energy_eV_per_atom": 3.97, "band_gap_eV": 0.0, "states_at_fermi_level_per_eV_per_atom": 0.65, "unenhanced_sommerfeld_coefficient_mJ_per_K2_per_mol_of_atoms": 1.53, "density_g_per_cm3": 8.65, "volume_Å3_per_atom": 11.5, "magnetic_order": "ferromagnetic", "kind_of_order_is_decided_in_this_method": true, "net_moment_μB_per_formula_unit": 3.4, "dimensions_of_bonding": 3, "is_polar": false, "nearest_neighbours_Å": {"Co–Cr": 2.44, "Co–Ga": 2.49}, "neighbours": {"Co": "4 Cr at 2.44 Å, 4 Ga at 2.49 Å and 6 Co (1 at 2.73, 4 at 2.86 and 1 at 2.90 Å)", "Cr": "8 Co at 2.44 Å, 2 Ga at 2.82 Å and 4 Cr at 2.86 Å", "Ga": "8 Co at 2.49 Å, 2 Cr at 2.82 Å and 4 Ga at 2.86 Å"}, "lowest_mixture_of_other_formulas": [{"formula": "CoGa", "space_group": "Pm-3m", "share_of_atoms": 0.5, "formation_energy_eV_per_atom": -0.189, "structure_is_from": "the Materials Project"}, {"formula": "Co", "share_of_atoms": 0.25}, {"formula": "Cr", "share_of_atoms": 0.25}], "energy_above_that_mixture_meV_per_atom": 69}, "measured": ["Measured on Co2CrGa (Fm-3m): net moment 0.752 μB/atom (at 4.2 K, from magnetisation curves, on a quenched specimen).", "Measured on Co2CrGa (Fm-3m): saturation moment per atom 0.7525 μB.", "Measured on Co2CrGa (L2_1 Heusler, Fm-3m): saturation moment per atom 0.752 μB.", "Measured on CrGaCo2 (Fm-3m): volume 12.23 Å³/atom (diffraction)."], "notes_on_the_results": {"notes": ["The crystal's relaxation moved far from the starting structure.", "The formation energy is relative to ferromagnetic fcc Co (lower in r²SCAN than its usual form), antiferromagnetic bcc Cr and α-Ga.", "Another structure of this formula, a measured one (COD 1524165) in space group Fm-3m, lies 34 meV per atom below the crystal. That structure has a formation energy of −0.059 eV per atom and 11.4 Å³ per atom, and is listed with 4 atoms in its primitive cell. On its own mesh of k-points, that structure's gap is zero in r²SCAN."]}, "run_times": {"relaxation_and_ground_state": ["The learned potential PET-OMat, first guess at the structure, which DFT may not use (4 atoms): 12 s on 4 vCPUs (AMD EPYC).", "r²SCAN single point, 36 runs: from 8 s (4 atoms, 968 k-points, light settings) to 71 s (8 atoms, 486 k-points, spin-polarised, light settings) on 4 vCPUs (Intel Xeon), summing to 13 min.", "r²SCAN single point, 7 runs (8 atoms, spin-polarised): from 5 s (486 k-points, light settings) to 32 s (980 k-points) on 16 vCPUs, summing to 92 s.", "r²SCAN relaxation, 4 runs (4 atoms, spin-polarised): from 14 s (810 k-points, 4 steps) to 40 s (726 k-points, 9 steps) on 4 vCPUs (Intel Xeon), summing to 1.9 min.", "r²SCAN relaxation, 14 runs (spin-polarised): from 5 s (8 atoms, 392 k-points, 4 steps) to 21 s (4 atoms, 4,536 k-points, 5 steps) on 16 vCPUs, summing to 2.4 min.", "r²SCAN single point with band energies (4 atoms, 4,536 k-points, bands at 369 k-points, spin-polarised): 10 s on 16 vCPUs (AMD EPYC).", "Together these used 2.1 vCPU-hours."]}}